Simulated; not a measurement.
{"formula": "CrPt3", "space_group": "Pm-3m", "property": "relaxed structure and ground state", "method": {"name": "PBE", "program": "dft", "in_general": "The crystal is relaxed with density functional theory in a plane-wave PAW code, using PBE, a GGA functional, with spin. DFT starts from a learned potential's guess (PET-MAD or PET-OMat) where that lies near the starting structure, and from the starting structure too where the guess goes far. A few collinear magnetic orders are tried wherever a moment survives, and the relaxation keeps the starting symmetry unless such an order lowers it. All this is at 0 K, for perfectly ordered crystals, without zero-point energy, spin–orbit coupling, a Hubbard U or long-range dispersion forces."}, "values": {"volume_Å3_per_atom": 14.99, "density_g_per_cm3": 17.65, "formation_energy_eV_per_atom": -0.252, "band_gap_eV": 0.0, "magnetic_order": "ferromagnetic", "net_spin_moment_μB_per_formula_unit": 2.68, "largest_atomic_spin_moment_μB": 2.74}, "structure": {"cell": {"a": 3.914}, "sites": [["Cr", "1a", 0, 0, 0], ["Pt", "3c", 0, 0.5, 0.5]], "relaxed_in": "PBE", "starting_structure": "a measured one from the Crystallography Open Database", "before_relaxation": {"space_group": "Pm-3m", "cell": {"a": 3.873}, "sites": [["Cr", "1a", 0, 0, 0], ["Pt", "3c", 0, 0.5, 0.5]]}}, "measured": ["Measured at an unlisted temperature: a = 3.873 Å (Bronger and Klemm, Zeitschrift für anorganische und allgemeine Chemie 319, 58, 1962; COD 1524103). The relaxed volume is 3.2% larger."], "notes_on_the_results": {"notes": ["Relaxed CrPt₃: space group Pm-3m, 4 atoms in the primitive cell, 14.99 Å³ per atom, 17.65 g/cm³", "Neighbours: Cr has 12 Pt at 2.77 Å [cuboctahedron]. Pt has 4 Cr at 2.77 Å and 8 Pt at 2.77 Å [cuboctahedron]. The shortest Cr–Cr distance is 3.91 Å.", "Formation energy: −0.252 eV per atom, from antiferromagnetic bcc Cr (space group Im-3m) and fcc Pt (space group Fm-3m).", "Magnetism: ferromagnetic, with a net moment of 2.68 μB per formula unit (μ₀M = 0.522 T). The moments within atomic spheres, whose radii are about 0.4 of each atom's shortest bond and so grow with it, are Cr 2.74, Pt −0.05 μB.", "This is the lowest state found from six collinear starts. On the structure relaxed from parallel spins, rougher runs with fewer k-points give the states these energies in meV per Cr, by the share of Cr–Cr pairs that are opposed: parallel, 0; all at 3.91 Å, +28; 1/6 at 3.91 Å, +33; 1/3 at 3.91 Å, +141. With each relaxed and with the full k-points, the best other state of short period lies 53 meV per Cr higher. An order that turns over less often, as with two layers up and two down, or unevenly, as with one spin in four, lies closer to parallel spins, at +29 meV per Cr with the full k-points, but isn't counted as the best other state. The list leaves out further states, from +157 up.", "Band gap (PBE): none, so it is a metal. The density of states at the Fermi level, averaged over about 0.1 eV, is 1.37 per eV per atom. Its spin polarisation is 57%, in favour of the majority spin."]}, "run_times": {"this_calculation": ["PBE single point, 11 runs: from 4 s (4 atoms, 9×9×9 k-mesh, light settings) to 24 s (16 atoms, 256 k-points, spin-polarised, light settings) on 4 vCPUs (Intel Xeon), summing to 1.8 min.", "PBE single point (16 atoms, 864 k-points, spin-polarised): 16 s on 16 vCPUs (AMD EPYC).", "PBE relaxation, 3 runs (spin-polarised): from 10 s (8 atoms, 7×7×7 k-mesh, 5 steps) to 44 s (4 atoms, 3,456 k-points, 4 steps) on 4 vCPUs (Intel Xeon), summing to 73 s.", "PBE relaxation (16 atoms, 196 k-points, spin-polarised, 5 steps): 26 s on 16 vCPUs (Intel Xeon).", "PBE relaxation (8 atoms, 7×7×7 k-mesh, spin-polarised, 4 steps): 24 s on 16 vCPUs (AMD EPYC).", "PBE single point, 2 runs (8 atoms, 9×9×9 k-mesh, spin-polarised): 9 to 17 s each on 16 vCPUs (AMD EPYC).", "PBE single point with band energies (4 atoms, 3,456 k-points, bands at 140 k-points, spin-polarised): 14 s on 4 vCPUs (Intel Xeon).", "Together these used 37 vCPU-minutes."]}}